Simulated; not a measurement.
{"formula": "Co3(P2O7)2", "space_group": "P-1", "property": "electric field gradients and quadrupole couplings", "method": {"name": "r²SCAN+U (U = 2.3 eV on Co)", "program": "dft", "known_error": "In our tests on 74 crystals, none a known magnet or with a U, 83 quadrupole couplings lay typically 10% from the measured ones, but small ones can be far off, and in four salts with nearly degenerate d orbitals Fe's Mössbauer splittings were mostly 1.6 to 3 times too large."}, "notes": ["The gradients are for atoms at rest. Vzz is the tensor's principal value of largest size. A coupling is the size of eQVzz/h, for the isotope's tabulated quadrupole moment Q (Stone, IAEA, INDC(NDS)-0833, 2021). A site's number counts its element's sites in the structure's order.", "The gradients are those of the magnetic state, whose order, uneven filling of the orbitals or slight distortion can give a site a gradient or an asymmetry that the structure's symmetry forbids. Where it makes a site's atoms differ, the largest is given. An NQR line leaves out the hyperfine field of that order, which would split it.", "The remaining notes are on the crystal's structure and ground state.", "In our tests on oxides, the gap in r²SCAN with a U missed measured ones by 0.5 eV on average, and was about as often too wide as too narrow.", "r²SCAN+U can choose the wrong magnetic order, or give one to a crystal that really has none."], "caution": "Some of these results are doubtful; see the notes after them.", "values": {"sites": {"Co1": {"Vzz_1e21_V_per_m2": 7.69, "asymmetry": 0.56, "Vzz_axis": "at 81° to its shortest bond (to O)", "isotope": "59Co", "quadrupole_coupling_size_MHz": 78.1, "highest_NQR_line_MHz": 16.2}, "Co2": {"Vzz_1e21_V_per_m2": 10.6, "asymmetry": 0.82, "Vzz_axis": "at 13° to its shortest bond (to O)", "isotope": "59Co", "quadrupole_coupling_size_MHz": 107, "highest_NQR_line_MHz": 21.4}, "P1": {"Vzz_1e21_V_per_m2": 6.02, "asymmetry": 0.91}, "P2": {"Vzz_1e21_V_per_m2": 6.5, "asymmetry": 0.58}, "O1": {"Vzz_1e21_V_per_m2": 9.26, "asymmetry": 0.24, "isotope": "17O", "quadrupole_coupling_size_MHz": 5.73, "highest_NQR_line_MHz": 1.7}, "O2": {"Vzz_1e21_V_per_m2": 9.26, "asymmetry": 0.61, "isotope": "17O", "quadrupole_coupling_size_MHz": 5.73, "highest_NQR_line_MHz": 1.62}, "O3": {"Vzz_1e21_V_per_m2": 13.9, "asymmetry": 0.32, "isotope": "17O", "quadrupole_coupling_size_MHz": 8.58, "highest_NQR_line_MHz": 2.53}, "O4": {"Vzz_1e21_V_per_m2": 9.73, "asymmetry": 0.15, "isotope": "17O", "quadrupole_coupling_size_MHz": 6.02, "highest_NQR_line_MHz": 1.8}, "O5": {"Vzz_1e21_V_per_m2": 8.97, "asymmetry": 0.68, "isotope": "17O", "quadrupole_coupling_size_MHz": 5.55, "highest_NQR_line_MHz": 1.55}, "O6": {"Vzz_1e21_V_per_m2": 9.33, "asymmetry": 0.57, "isotope": "17O", "quadrupole_coupling_size_MHz": 5.78, "highest_NQR_line_MHz": 1.64}, "O7": {"Vzz_1e21_V_per_m2": 9.99, "asymmetry": 0.13, "isotope": "17O", "quadrupole_coupling_size_MHz": 6.18, "highest_NQR_line_MHz": 1.85}}}, "structure": {"cell": {"a": 5.601, "b": 6.883, "c": 7.301, "alpha": 97.9, "beta": 91.11, "gamma": 108.39}, "sites": [["Co", "1a", 0, 0, 0], ["Co", "2i", 0.3549, 0.5226, 0.3261], ["P", "2i", 0.0753, 0.3005, 0.6801], ["P", "2i", 0.3586, 0.6964, 0.9313], ["O", "2i", 0.0126, 0.097, 0.7457], ["O", "2i", 0.144, 0.6621, 0.4236], ["O", "2i", 0.1518, 0.4742, 0.8585], ["O", "2i", 0.2374, 0.855, 0.903], ["O", "2i", 0.3033, 0.3573, 0.5559], ["O", "2i", 0.408, 0.2904, 0.1844], ["O", "2i", 0.4304, 0.6884, 0.1297]], "relaxed_in": "r²SCAN+U (U = 2.3 eV on Co)", "starting_structure": "a calculated one from the Materials Project"}, "ground_state": {"method": "r²SCAN+U", "program": "dft", "energy_above_hull_meV_per_atom": 87, "magnetic_order": "antiferromagnetic", "kind_of_order_is_decided_in_this_method": false}, "notes_on_the_results": {"notes": ["By Löwdin's projections, Co1's d orbitals hold 7.15 electrons, and dxy + dx²−y² − (dxz + dyz)/2 − dz² is −0.02, with z along the axis of Vzz; Co2's d orbitals hold 6.86 electrons, and dxy + dx²−y² − (dxz + dyz)/2 − dz² is +0.63, with z along the axis of Vzz. These counts move charge from anions to cations, so they compare only between sites with like neighbours, and to about 0.03 electron. A positive imbalance makes Vzz more positive, but uneven p orbitals, which aren't counted, often outweigh it.", "Where the asymmetry is near 1, Vzz's sign and axis say little.", "The remaining notes are on the crystal's structure and ground state.", "The crystal's relaxation began in space group P1 with 42 atoms in the primitive cell, and ended within 0.03 Å of the higher symmetry of space group P-1.", "Another structure of this formula, one from the Materials Project in space group P2_1/c, lies 46 meV per atom below the crystal.", "The electrons with a U may settle in several states, and this is the lowest that a search found in this cell."]}, "run_times": {"this_property": ["r²SCAN+U single point with electric field gradients (84 atoms, 48 k-points, spin-polarised): 11 min on 16 vCPUs (Intel Xeon).", "r²SCAN+U single point (84 atoms, 48 k-points, spin-polarised): 7.4 min on 32 vCPUs (Intel Xeon).", "Together these used 6.8 vCPU-hours."]}}